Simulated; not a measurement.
{"compound": "Li(hmds)(C5H13NO)", "formula": "C11H31LiN2OSi2", "g_per_mol": 270.5, "ligands_with_charges_guessed_from_their_bond_lengths": {"hmds": "C[Si](C)(C)[N-][Si](C)(C)C, bound by 1 N", "C5H13NO": "COCCN(C)C, bound by 1 N and 1 O"}, "crystal": "The start is a measured structure (at 133 K, Schüler et al., 2019, doi:10.1039/c9dt01426h; COD 7701541). Some of its sites were disordered, and only one of each was kept. As it's used here, it's in P2_1/c and is made of molecules, with 4 C11H31LiN2OSi2 in a primitive cell.", "method": "Plane-wave PAW DFT in VASP 6.6.1, at 520 eV, without spin–orbit coupling. rev-vdW-DF2 relaxed the crystal, with its cell and in its starting symmetry unless a mode at Γ proved clearly unstable, and the free molecule. r²SCAN-D4, r²SCAN+rVV10 and, in all but the dearest crystals, PBE0-D4 are single points on those structures. The compound is taken to stay this crystal and to evaporate whole: melting, other crystal forms, the loss of a ligand and decomposition weren't calculated, so a value doesn't show that it can be sublimed. Each molecule is in a cube that keeps it over 9 Å from its images, with a dipole correction. The crystal's k-mesh is 2×2×1 for its energies, in a primitive cell of 9.1×12.8×15.9 Å, and repeats over at least 10.5 Å for its relaxation. PBE0's exact exchange is cut off at 7 Å in both phases. No larger or smaller molecule was tried in the vapour. Its vibrations weren't calculated, so it has no vapour pressure, and the crystal's stability is untested.", "known_errors": ["In a check against measurements, rev-vdW-DF2 met our marks for enthalpies and temperatures, but missed our mark for changes between like compounds. They're mostly halides, carbonyls, cyclopentadienyls and β-diketonates, with no amide or alkoxide. Some vibrations, single points and gases' shapes were redone after its first scores.", "On 69 measured crystals the enthalpy's mean error was 13% in rev-vdW-DF2, 13% in r²SCAN-D4, 19% in r²SCAN+rVV10 and 11% in PBE0-D4, with biases of +8%, +3%, +17% and +3%. Part of that is the measurements', as two of one compound differ by 13% on average, in the 39 that have several. In rev-vdW-DF2 the change between 92 like pairs was off by 14 kJ/mol (81% of its mean size), with the right sign in 40 of the 53 changes of 10 kJ/mol or more.", "On 29, the kelvins at which a measured pressure is reached were off by 8%, 12%, 8% and 12%, in that order of methods, and the pressures by a mean 1.0, 1.6, 1.0 and 1.7 powers of ten. For the 16 metal-organics, hypothetical packings included, log10 of the calculated pressure over the measured one averaged +1.2, +1.9, +0.1 and +2.4, and 9 M(acac)3's entropies of sublimation were 12 to 20% too high, which r²SCAN+rVV10's high enthalpies offset.", "Hypothetical packings were off by 24% in 25 enthalpies and 15% in 6 temperatures, in rev-vdW-DF2. The worst temperature, ZrBr4's, was off by -44%.", "A second DFT program, our DFT code, repeated 44 early crystals' static energies on the same structures. It differed by a mean 1.5% in r²SCAN+rVV10, but was always lower in rev-vdW-DF2: by 4 to 7% for compounds with carbon, and by up to 18% for halides.", "In small crystals, 680 eV (six tested) or finer grids (five) moved the static energies by 0.6% at most. Another 3 Å on the least vacuum and the mesh's least repeat (eleven) moved them by up to 0.3%, or 2% in SbI3. A larger cell for the vibrations moved six crystals' entropies by up to 1.6%, and their lowest optical modes by up to 7%, but in 39 whose first cell had forces of over 0.04 eV/Å it moved the entropy by up to 6%, and in 17 of those a low mode by 10 to 58%. ", "For a random 30 early molecules of over 35 atoms, a longer search of the gas's shapes, from another seed, gained at most 0.6 kJ/mol (0.3% of the static energy). "], "spin": {"net_unpaired_electrons": "0", "about": "No other spin of the crystal's own molecule was calculated."}, "sublimation": [{"change": "Li(hmds)(C5H13NO), crystal → Li(hmds)(C5H13NO), gas", "static_energy_kJ_per_mol": {"rev-vdW-DF2": 114.8, "r²SCAN-D4": 104.6, "r²SCAN+rVV10": 115.8, "PBE0-D4": 101.9, "range": "13.9 kJ/mol, 13% of their mean size"}, "enthalpy_at_298_K_kJ_per_mol_guessed_as_2RT_less": {"rev-vdW-DF2": 109.9, "r²SCAN-D4": 99.7, "r²SCAN+rVV10": 110.8, "PBE0-D4": 96.9, "range": "13.9 kJ/mol, 13% of their mean size"}}], "parts_of_the_first_static_energy_kJ_per_mol": {"parting_the_rigid_molecules_in_rev-vdW-DF2": 122.1, "their_relaxing_in_the_gas_in_rev-vdW-DF2": -7.2, "the_D4_term_of_r²SCAN-D4": 60.9, "the_D4_term_of_PBE0-D4": 96.1}, "in_rev-vdW-DF2": {"mean_bonds_Å": {"measured": {"Li–N": 1.967, "Li–O": 1.945}, "relaxed_crystal": {"Li–N": 1.986, "Li–O": 1.959}, "gas": {"Li–N": 1.993, "Li–O": 1.953}}, "crystal": {"density_g_per_cm3": 0.994, "short_contacts_between_molecules_Å": {"H···H": 2.25, "C···H": 2.87, "C···C": 3.56}, "space_group": "P2_1/c", "hall_symbol": "-P 2ybc", "cell_Å_and_degrees": [9.082, 12.757, 16.779, 90.0, 111.55, 90.0], "fractional_sites": "Si 0.7625 0.2375 0.8714; Si 0.8604 0.1065 0.7476; O 0.5043 0.3683 0.6201; N 0.7321 0.1803 0.7757; N 0.3576 0.1774 0.5917; C 0.5571 0.4707 0.6537; C 0.3424 0.3679 0.5612; C 0.2644 0.1794 0.6471; C 0.3467 0.0733 0.5528; C 0.3047 0.2582 0.5243; C 0.5675 0.2819 0.8778; C 0.8891 0.3609 0.8903; C 0.8596 0.1484 0.9677; C 0.0764 0.1464 0.7981; C 0.8598 0.9614 0.7728; C 0.8055 0.1158 0.6271; Li 0.5765 0.2314 0.6728; H 0.6787 0.4617 0.6999; H 0.4801 0.5041 0.6853; H 0.5568 0.5240 0.6017; H 0.3273 0.4247 0.5089; H 0.2647 0.3929 0.5953; H 0.1371 0.1635 0.6106; H 0.2746 0.2558 0.6792; H 0.3106 0.1191 0.6969; H 0.2225 0.0512 0.5152; H 0.3977 0.0143 0.6033; H 0.4133 0.0726 0.5096; H 0.1757 0.2526 0.4869; H 0.3668 0.2442 0.4799; H 0.5075 0.3399 0.8273; H 0.5865 0.3191 0.9402; H 0.4851 0.2157 0.8694; H 0.8271 0.4223 0.8436; H 0.0020 0.3457 0.8818; H 0.9162 0.3939 0.9550; H 0.7748 0.0887 0.9718; H 0.9619 0.1059 0.9628; H 0.9012 0.1920 0.0288; H 0.1209 0.1346 0.8681; H 0.0959 0.2293 0.7859; H 0.1494 0.0977 0.7728; H 0.9031 0.9484 0.8428; H 0.9377 0.9167 0.7478; H 0.7397 0.9278 0.7442; H 0.6850 0.0855 0.5918; H 0.8869 0.0692 0.6059; H 0.8103 0.1976 0.6064"}, "gas": {"Li(hmds)(C5H13NO)": {"search": "The learned potential OrbMol-v2 relaxed 24 shaken starts, with any groups turned, and no other isomer tried. DFT relaxed the shape that it has in the crystal's start, and the potential's lowest. They ended within 0.3 kJ/mol.", "ligand_atoms_at_bonding_distance": "Li has 2 N and 1 O", "dipole_D": 8.97, "structure_Å": "Si -0.875 -1.573 -1.378; Si -1.434 -0.846 1.569; O 0.393 2.394 -0.660; N -0.648 -0.742 0.077; N 2.586 1.212 0.522; C -0.592 2.680 -1.661; C 1.654 3.033 -0.882; C 3.339 0.513 -0.529; C 3.170 0.916 1.836; C 2.548 2.666 0.291; C -2.490 -1.124 -2.273; C -0.873 -3.462 -1.212; C 0.527 -1.142 -2.591; C -3.315 -0.612 1.503; C -1.123 -2.452 2.524; C -0.758 0.560 2.674; Li 0.553 0.675 0.254; H -1.473 2.077 -1.411; H -0.223 2.395 -2.662; H -0.846 3.754 -1.653; H 1.528 4.131 -0.929; H 2.073 2.699 -1.852; H 3.323 -0.567 -0.327; H 4.395 0.854 -0.570; H 2.876 0.674 -1.512; H 4.227 1.248 1.903; H 3.132 -0.168 2.015; H 2.591 1.420 2.623; H 3.565 3.085 0.124; H 2.140 3.135 1.201; H -3.366 -1.365 -1.649; H -2.596 -1.669 -3.226; H -2.536 -0.045 -2.498; H -1.728 -3.805 -0.605; H 0.046 -3.812 -0.713; H -0.941 -3.961 -2.193; H 0.602 -0.052 -2.751; H 1.501 -1.498 -2.215; H 0.365 -1.605 -3.578; H -3.764 -0.602 2.510; H -3.791 -1.428 0.935; H -3.579 0.334 1.002; H -1.529 -3.319 1.978; H -1.590 -2.437 3.524; H -0.042 -2.626 2.656; H 0.320 0.432 2.884; H -1.265 0.581 3.653; H -0.907 1.557 2.219"}}}, "run_times": ["r²SCAN single point on a molecule, to choose its spin, in VASP (48 atoms): 81 s on 16 vCPUs (AMD EPYC).", "rev-vdW-DF2 relaxation of a crystal and its cell in VASP (192 atoms): 1,911 s on 16 vCPUs (AMD EPYC).", "single points on a crystal, up to r²SCAN+rVV10, in VASP (192 atoms): 851 s on 16 vCPUs (AMD EPYC).", "single points on a crystal, up to PBE0, in VASP (192 atoms): 3,754 s on 16 vCPUs (AMD EPYC).", "rev-vdW-DF2 single point on a molecule in its crystal's shape, in VASP (48 atoms): 183 s on 16 vCPUs (AMD EPYC).", "a search of a molecule's shapes, with the learned potential OrbMol-v2 (48 atoms): 101 s on 8 vCPUs (AMD EPYC).", "rev-vdW-DF2 relaxation of a molecule in VASP, 2 runs (48 atoms): 1,200 to 1,225 s each on 16 vCPUs (Intel Xeon).", "single points on a molecule, up to r²SCAN+rVV10, in VASP (48 atoms): 543 s on 16 vCPUs (Intel Xeon).", "single points on a molecule, up to PBE0, in VASP (48 atoms): 367 s on 16 vCPUs (Intel Xeon)."]}